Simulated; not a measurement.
{"formula": "Ag2MnFe2(PO4)3", "space_group": "C2/c", "property": "refractive index and optical absorption", "method": {"name": "r²SCAN+U by independent particles, moved to HSE06's gap, without excitons, local fields, phonons or spin–orbit coupling", "program": "dft", "known_error": "We have no test on magnets, and in our tests on 54 other crystals with direct gaps over 1.2 eV, it missed the refractive index measured below the gap by 3% on average."}, "notes": ["HSE06 can hold up moments and open a false gap in a compound that is really a metal, as many with one d electron or a mixed valence are.", "The onsets share the error of HSE06's gap. In our tests on 44 magnetic insulators of 3d metals, HSE06 missed the measured gap, mostly an edge of absorption, by 0.7 eV on average, and was usually too wide.", "The remaining notes are on the crystal's structure and ground state.", "In our tests on oxides, the gap in r²SCAN with a U missed measured ones by 0.5 eV on average, and was about as often too wide as too narrow.", "r²SCAN+U can choose the wrong magnetic order, or give one to a crystal that really has none."], "caution": "Some of these results are doubtful; see the notes after them.", "structure": {"cell": {"a": 12.056, "b": 12.627, "c": 6.536, "beta": 114.04}, "sites": [["Ag", "4a", 0, 0, 0], ["Ag", "4e", 0, 0.4923, 0.25], ["Mn", "4e", 0, 0.7668, 0.25], ["Fe", "8f", 0.2211, 0.3369, 0.6242], ["P", "4e", 0, 0.2141, 0.25], ["P", "8f", 0.2363, 0.3916, 0.1184], ["O", "8f", 0.0442, 0.2841, 0.4631], ["O", "8f", 0.102, 0.1412, 0.2504], ["O", "8f", 0.1289, 0.1026, 0.8334], ["O", "8f", 0.1643, 0.3361, 0.8903], ["O", "8f", 0.1784, 0.4978, 0.6061], ["O", "8f", 0.2222, 0.3259, 0.3071]], "relaxed_in": "r²SCAN+U (U = 1.7 eV on Mn and 2.5 eV on Fe)", "starting_structure": "a calculated one from the Materials Project"}, "values": {"refractive_index_at_long_wavelengths": 2.15, "electronic_permittivity": 4.62, "refractive_index_at_589_nm": 1.75, "refractive_index_at_589_nm_by_polarisation": {"at 11° from b": 1.61, "at 21° from c": 1.7, "at 41° from a": 1.93}, "birefringence_at_long_wavelengths": 0.457, "birefringence_at_589_nm": 0.323, "abbe_number": null, "onset_of_direct_absorption_at_1_per_μm_eV": 1.11, "onset_above_band_gap_eV": 0.0, "onset_of_direct_absorption_at_10_per_μm_eV": 1.12, "direct_absorption_at_589_nm_per_μm": 0.4, "efficiency_of_an_ideal_solar_cell_0.5_μm_thick_by_direct_absorption_percent": 18.1}, "ground_state": {"method": "r²SCAN+U", "program": "dft", "energy_above_hull_meV_per_atom": 4, "magnetic_order": "antiferromagnetic"}, "notes_on_the_results": {"notes": ["Every transition is moved up by 0.60 eV, which makes the least direct gap 1.11 eV, as in HSE06. That is also its band gap.", "The transition across r²SCAN+U's least direct gap is weak: its Kane energy 2|p|²/m is 0.09 eV, as a mean over polarisations. No transition at that point up to 3.0 eV higher has a mean Kane energy of 1 eV. But absorption is strong just above that gap, so the transition across the least direct gap doesn't describe the edge.", "Some polarisation reaches 1 per μm at 1.11 eV, and each has done so by 2.54 eV. But they don't all reach it at once until 3.08 eV.", "Up to 8 eV, the mean ε₂, smoothed by 0.1 eV, has peaks of 7.2 at 1.2 eV and 0.46 at 3.3 eV.", "Light of 589 nm lies above the direct gap, so the index there is the real part of a complex one, which we haven't tested and which can change fast with the wavelength. The mean index rises by 0.1510 from 656 to 486 nm, for an Abbe number of 5.0, which doesn't count, since the crystal absorbs at or near those wavelengths.", "Sunlight (AM1.5G) offers 44.0 mA/cm² above the band gap of 1.11 eV, of which a film 500 nm thick on a mirror, with no reflection at its front, absorbs 24.4. With only the radiative loss of a perfect absorber with that gap, a film's efficiency would be 18.1%. That is as uncertain as the absorption near the edge.", "The shift exceeds the gap that it corrects, so the strength of the absorption near the edge is uncertain. Where that absorption is strong, the index is uncertain too, even at long wavelengths. In a magnet one shift for all transitions is crude, and those within an ion's own shell, which colour many such crystals, are missing."]}, "run_times": {"this_property": ["HSE06 single point with band energies (80 atoms, 6 k-points, bands at 3 k-points, spin-polarised): 1.8 min on 32 vCPUs (AMD EPYC).", "r²SCAN+U single point with independent-particle optics (80 atoms, 48 k-points, 12-point k-mesh for the optics, 612 bands, k·p interpolation between the k-points, spin-polarised): 6.4 min on 16 vCPUs (AMD EPYC).", "r²SCAN+U single point with independent-particle optics (80 atoms, 48 k-points, 1 k-point for the optics, 157 empty bands, spin-polarised): 16 min on 16 vCPUs (AMD EPYC).", "Together these used 6.9 vCPU-hours."]}}